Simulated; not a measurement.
{"material": "amorphous SiO₂/largely crystalline HfO₂ with an oxide layer of 50% La and 50% Lu, at 3.6×10¹⁴ cations/cm²", "family": "thinner and thicker dipole layers between amorphous silica and largely crystalline hafnia", "design": {"dopant": "Lu", "codopant": "La", "share": 50, "cations": 4}, "added_cations_1e14_per_cm2": {"La": 1.81, "Lu": 1.81}, "method": "Learned potentials made this structure. NEP89 quenched the two films, and PET-MAD relaxed them, and then, with every mass set to 25 u, melted the middle of the stack at 5000 K, held it at 3200 K for 4.5 ps, cooled it to 1400 K in 9 ps and then to 100 K, and relaxed it. r²SCAN at 500 eV (PAW, Γ point, dipole correction) then relaxed it for up to 12 steps, towards 0.12 eV/Å. Atoms tagged 0 stayed where the potentials put them, and those tagged 2 moved as one body. The undoped stacks' and crystalline oxides' values were calculated beforehand in the DFT code, with the same PAW files. A threshold shift is the vacuum step of a blank, which is the same stack with a layer of HfO₂, less this stack's. The blank's layer has as many cations as this one. What HSE06 adds to the blank is taken from a blank with eight. No cell was tested for whether bonds still join the silica to the hafnia.", "check_against_measurements": "At this dose the method failed its check. With La, Al and Y, mean shifts from the blank were 0.165 V off, where predicting no shift gives 0.166, though the three came out in the measured order. From the stack with no layer, which wasn't the check's zero, they were 0.05 V off. The measured values were interpolated or scaled from other doses, and the other elements and quantities are unchecked at this one. Measured with La alone, in other stacks: −55 mV for each 10¹⁴/cm² (Suarez-Segovia et al., IEEE Electron Device Letters), and −0.35 V from a cap of unknown dose (Sato et al., VLSI Symposium 2008). No measured shift was compared for Lu.", "limits": "There is no silicon channel, gate metal or fixed charge, and the layer was put at the interface by hand. The potentials have no explicit long-range electrostatics. PET-MAD's energies favour large dipoles more than r²SCAN's do, so it probably exaggerates differences between layers. The slab's free faces can set its gap. The melt's height is fixed by an assumed volume for each oxide, which the added thickness mostly repeats.", "note": "This is one small glass. Its step scatters from glass to glass by 0.6 to 1.2 V, depending on the layer, so only the mean of many is a prediction. A state's shares are as the DFT code divides it among the atoms, and another division would give other shares.", "zero_of_the_shifts": "The blank only adds HfO₂ to HfO₂, which should shift nothing, yet its vacuum step lies 0.21 ± 0.05 V from that of the stack with no layer, for an unknown cause. So the zero of these shifts is unsure by about that much, and those from the blank were mostly more negative than the measured ones.", "threshold_shift_of_all_cells_V": {"mean": -0.319, "standard_error": 0.07, "cells": 128, "mean_from_the_stack_with_no_layer": -0.106}, "r2SCAN": {"vacuum_step_hafnia_less_silica_eV": -1.355, "slab_gap_eV": 4.154, "highest_filled_state_shares": {"Si": 0.0, "O": 0.94, "Hf": 0.05, "Lu": 0.0, "La": 0.01}, "lowest_empty_state_shares": {"Si": 0.03, "O": 0.47, "Hf": 0.21, "Lu": 0.1, "La": 0.19}, "threshold_shift_V": 0.424, "largest_force_left_eV_per_angstrom": 0.068, "dopants": {"La": {"effective_coordination_number": 4.87, "oxygen_bond_angstrom": 2.426, "share_of_its_oxygens_on_Si": 0.3, "share_of_its_oxygens_on_Hf": 0.8}, "Lu": {"effective_coordination_number": 4.3, "oxygen_bond_angstrom": 2.166, "share_of_its_oxygens_on_Si": 0.57, "share_of_its_oxygens_on_Hf": 0.57}}, "Si_O_Si_bridges": 46, "oxygens_on_one_Si": 5, "O_O_bonds": 0}, "structure_from_the_learned_potentials": {"cell_angstrom": [10.5, 10.5, 28.0], "elements": "Si O Si O O Si Si O Si O O O O Si O Si O O O O Si O Si O O Si Si Si O O O O Si O O Si O O O Si O O O Si O Si O O O O O O O Si Si O O O O O O O Si Si Si O Si O O Si O O O Hf O O O Hf Hf O Hf O O O O O O O O O O Hf O O O Hf O O O Hf O O O O O Hf O O O Hf O Hf O Hf Hf O Hf O O O O O Hf Hf O Hf Hf O O O Hf O Hf Hf O O Hf O O O Hf O Hf Hf O O Lu La O O O La O Lu", "tags": "0000110001101111111110100001111010101101010011010100110011100000000011001221112122121221222111111121221122212212212212111222111122122112212221111111111111", "positions_angstrom": [[4.75, 7.036, 8.742], [2.42, 5.132, 5.996], [0.911, 1.338, 6.261], [9.968, 1.146, 5.492], [7.11, 0.923, 12.358], [7.314, 5.628, 9.414], [4.015, 5.354, 6.373], [6.361, 6.863, 8.952], [9.177, 10.267, 5.925], [10.08, 8.183, 9.785], [5.091, 1.34, 14.101], [8.077, 5.046, 8.094], [1.212, 3.032, 12.586], [4.435, 8.293, 11.582], [6.368, 4.738, 10.47], [9.697, 8.746, 11.24], [4.381, 0.948, 9.281], [9.374, 7.506, 12.302], [4.3, 7.336, 10.27], [1.994, 8.864, 9.66], [1.564, 4.638, 9.554], [4.184, 5.686, 7.982], [1.949, 9.437, 11.184], [8.884, 2.545, 8.206], [4.571, 6.675, 5.585], [6.017, 2.934, 6.348], [1.333, 4.062, 6.589], [5.906, 1.869, 12.854], [0.514, 9.453, 11.896], [7.4, 5.773, 12.681], [2.887, 8.475, 12.078], [9.097, 10.41, 7.565], [10.374, 3.365, 11.709], [2.568, 8.235, 5.604], [2.596, 0.443, 11.267], [8.727, 3.839, 7.233], [8.462, 9.763, 11.487], [7.029, 1.168, 9.882], [7.56, 3.459, 6.144], [8.836, 6.001, 11.948], [10.188, 4.301, 6.596], [4.617, 1.912, 11.742], [1.618, 2.688, 5.755], [0.97, 7.788, 8.957], [1.241, 6.226, 9.162], [8.267, 0.971, 11.043], [4.386, 8.223, 7.681], [9.107, 2.328, 11.711], [6.209, 0.022, 7.6], [9.589, 0.73, 9.971], [0.701, 8.116, 7.423], [10.209, 9.089, 5.404], [0.263, 3.832, 10.182], [4.162, 0.657, 10.824], [6.171, 10.5, 5.97], [0.667, 1.459, 7.86], [8.554, 6.047, 10.364], [4.953, 9.781, 11.148], [2.659, 4.715, 10.715], [5.818, 1.536, 5.509], [7.659, 10.104, 5.394], [1.819, 3.884, 8.111], [4.148, 8.184, 6.059], [5.887, 1.155, 8.71], [1.2, 8.951, 6.118], [4.926, 4.071, 5.956], [9.696, 1.158, 8.451], [5.078, 9.391, 5.469], [9.907, 4.864, 12.386], [6.226, 4.775, 12.107], [1.77, 10.483, 6.13], [5.759, 2.565, 7.919], [1.387, 2.573, 16.843], [4.261, 2.428, 22.181], [0.261, 9.432, 20.593], [4.254, 4.248, 18.359], [5.329, 7.899, 12.839], [5.313, 9.292, 18.514], [6.927, 7.678, 21.078], [1.552, 5.706, 16.675], [4.263, 5.927, 22.18], [3.118, 0.679, 22.603], [3.863, 2.309, 16.787], [5.56, 7.676, 22.551], [9.044, 2.136, 17.563], [0.263, 5.93, 20.593], [5.511, 9.431, 20.594], [6.8, 7.672, 18.881], [0.308, 4.178, 22.548], [8.037, 2.428, 20.789], [8.039, 5.928, 20.788], [3.029, 4.186, 16.567], [2.825, 6.682, 14.173], [8.91, 9.687, 17.744], [4.821, 5.267, 12.806], [5.396, 5.978, 18.258], [9.847, 7.327, 17.583], [6.474, 9.464, 16.893], [8.367, 4.178, 22.6], [0.588, 5.934, 18.43], [5.508, 2.429, 20.594], [3.119, 7.679, 22.602], [1.108, 0.697, 18.778], [8.006, 0.44, 15.11], [0.258, 2.427, 20.59], [9.512, 2.427, 22.177], [3.116, 4.179, 22.605], [4.57, 5.567, 16.227], [5.558, 4.177, 22.55], [9.515, 9.427, 22.181], [6.556, 2.484, 16.919], [9.512, 5.927, 22.178], [0.311, 0.679, 22.55], [7.876, 3.953, 17.49], [1.676, 4.178, 21.077], [2.789, 9.429, 20.791], [2.435, 0.791, 16.918], [5.511, 5.928, 20.593], [4.302, 7.615, 18.192], [3.013, 3.758, 14.56], [1.365, 9.391, 16.856], [8.369, 0.68, 22.605], [4.263, 9.428, 22.179], [6.926, 0.678, 21.079], [7.242, 5.806, 17.049], [0.204, 9.24, 18.455], [7.871, 7.829, 16.831], [9.043, 8.115, 15.2], [2.786, 2.429, 20.792], [2.79, 5.927, 20.791], [5.146, 2.302, 18.38], [5.559, 0.68, 22.552], [1.675, 0.678, 21.076], [4.824, 6.57, 14.46], [6.368, 7.551, 15.251], [8.038, 9.429, 20.797], [1.678, 7.678, 21.076], [6.555, 0.72, 18.923], [8.369, 7.676, 22.604], [0.31, 7.68, 22.549], [6.925, 4.178, 21.076], [1.566, 4.168, 18.984], [7.705, 0.663, 16.981], [0.26, 2.645, 18.464], [9.626, 4.479, 18.29], [6.704, 4.091, 18.997], [2.561, 4.931, 12.802], [0.846, 7.725, 15.386], [2.373, 0.452, 15.006], [6.502, 3.362, 12.81], [4.01, 0.351, 18.257], [7.349, 9.285, 13.819], [1.43, 7.685, 19.035], [2.975, 1.818, 13.669]]}, "structure_after_r2SCAN": {"cell_angstrom": [10.5, 10.5, 28.0], "elements": "Si O Si O O Si Si O Si O O O O Si O Si O O O O Si O Si O O Si Si Si O O O O Si O O Si O O O Si O O O Si O Si O O O O O O O Si Si O O O O O O O Si Si Si O Si O O Si O O O Hf O O O Hf Hf O Hf O O O O O O O O O O Hf O O O Hf O O O Hf O O O O O Hf O O O Hf O Hf O Hf Hf O Hf O O O O O Hf Hf O Hf Hf O O O Hf O Hf Hf O O Hf O O O Hf O Hf Hf O O Lu La O O O La O Lu", "tags": "0000110001101111111110100001111010101101010011010100110011100000000011001221112122121221222111111121221122212212212212111222111122122112212221111111111111", "positions_angstrom": [[4.75, 7.036, 8.742], [2.42, 5.132, 5.996], [0.911, 1.338, 6.261], [9.968, 1.146, 5.492], [7.095, 0.856, 12.323], [7.297, 5.608, 9.403], [4.015, 5.354, 6.373], [6.361, 6.863, 8.952], [9.177, 10.267, 5.925], [10.064, 8.142, 9.757], [5.029, 1.213, 14.007], [8.077, 5.046, 8.094], [1.128, 2.918, 12.477], [4.319, 8.253, 11.557], [6.362, 4.691, 10.447], [9.655, 8.722, 11.19], [4.372, 0.898, 9.244], [9.367, 7.475, 12.266], [4.228, 7.31, 10.242], [1.956, 8.915, 9.627], [1.541, 4.63, 9.533], [4.184, 5.686, 7.982], [1.88, 9.468, 11.154], [8.884, 2.545, 8.206], [4.571, 6.675, 5.585], [6.017, 2.934, 6.348], [1.333, 4.062, 6.589], [5.89, 1.797, 12.814], [0.438, 9.488, 11.842], [7.368, 5.727, 12.645], [2.782, 8.476, 12.041], [9.097, 10.41, 7.565], [10.306, 3.333, 11.639], [2.568, 8.235, 5.604], [2.572, 0.456, 11.25], [8.727, 3.839, 7.233], [8.388, 9.695, 11.383], [7.016, 1.165, 9.866], [7.56, 3.459, 6.144], [8.809, 5.968, 11.925], [10.188, 4.301, 6.596], [4.636, 1.889, 11.668], [1.618, 2.688, 5.755], [0.97, 7.788, 8.957], [1.269, 6.234, 9.179], [8.232, 0.936, 11.015], [4.386, 8.223, 7.681], [9.018, 2.338, 11.648], [6.209, 0.022, 7.6], [9.586, 0.717, 9.97], [0.701, 8.116, 7.423], [10.209, 9.089, 5.404], [0.204, 3.868, 10.137], [4.146, 0.627, 10.786], [6.171, 10.5, 5.97], [0.667, 1.459, 7.86], [8.536, 6.031, 10.348], [4.892, 9.734, 11.159], [2.666, 4.621, 10.65], [5.818, 1.536, 5.509], [7.659, 10.104, 5.394], [1.819, 3.884, 8.111], [4.148, 8.184, 6.059], [5.887, 1.155, 8.71], [1.2, 8.951, 6.118], [4.926, 4.071, 5.956], [9.696, 1.158, 8.451], [5.078, 9.391, 5.469], [9.885, 4.834, 12.371], [6.205, 4.697, 12.083], [1.77, 10.483, 6.13], [5.759, 2.565, 7.919], [1.122, 2.228, 16.601], [3.998, 2.091, 21.955], [-0.002, 9.094, 20.367], [4.035, 3.943, 18.178], [5.166, 7.777, 12.808], [5.067, 8.982, 18.293], [6.664, 7.34, 20.853], [1.291, 5.386, 16.456], [4.0, 5.589, 21.954], [2.855, 0.341, 22.377], [3.597, 2.014, 16.627], [5.297, 7.339, 22.325], [8.787, 1.808, 17.401], [-0.0, 5.593, 20.367], [5.248, 9.093, 20.369], [6.554, 7.358, 18.666], [0.045, 3.84, 22.322], [7.774, 2.09, 20.564], [7.776, 5.591, 20.562], [2.787, 3.895, 16.448], [2.617, 6.502, 13.996], [8.651, 9.354, 17.588], [4.768, 5.129, 12.748], [5.176, 5.672, 18.051], [9.604, 7.01, 17.388], [6.229, 9.178, 16.677], [8.104, 3.841, 22.375], [0.323, 5.604, 18.207], [5.245, 2.092, 20.368], [2.856, 7.342, 22.376], [0.869, 0.365, 18.571], [7.891, 0.163, 14.964], [-0.005, 2.09, 20.364], [9.249, 2.09, 21.952], [2.853, 3.841, 22.38], [4.317, 5.311, 16.079], [5.295, 3.84, 22.324], [9.252, 9.09, 21.955], [6.304, 2.149, 16.709], [9.249, 5.59, 21.952], [0.048, 0.342, 22.324], [7.632, 3.622, 17.254], [1.413, 3.841, 20.851], [2.526, 9.092, 20.565], [2.194, 0.463, 16.716], [5.248, 5.59, 20.367], [4.069, 7.305, 17.98], [2.892, 3.539, 14.45], [1.095, 9.103, 16.617], [8.106, 0.343, 22.379], [4.0, 9.091, 21.954], [6.663, 0.341, 20.854], [7.011, 5.488, 16.868], [-0.033, 8.908, 18.236], [7.642, 7.524, 16.658], [8.81, 7.832, 15.026], [2.523, 2.092, 20.566], [2.527, 5.59, 20.565], [4.912, 1.986, 18.174], [5.296, 0.342, 22.326], [1.412, 0.34, 20.85], [4.622, 6.387, 14.38], [6.199, 7.265, 15.127], [7.775, 9.091, 20.571], [1.414, 7.341, 20.851], [6.299, 0.393, 18.721], [8.106, 7.338, 22.379], [0.047, 7.342, 22.323], [6.662, 3.841, 20.851], [1.337, 3.839, 18.736], [7.474, 0.347, 16.813], [0.018, 2.314, 18.234], [9.387, 4.144, 18.04], [6.479, 3.743, 18.774], [2.465, 4.735, 12.72], [0.605, 7.401, 15.158], [2.302, 0.144, 14.807], [6.498, 3.294, 12.812], [3.761, 0.018, 18.038], [7.213, 9.061, 13.659], [1.185, 7.351, 18.81], [2.916, 1.603, 13.574]]}, "run_times": ["melt and quench of 2 cells with the learned potential PET-MAD, 64 runs (154 atoms): 2,233 to 4,545 s each on 4 vCPUs (AMD EPYC, Intel Xeon).", "r²SCAN relaxation, 128 runs (154 atoms): 103 to 852 s each on 16 vCPUs (AMD EPYC, Intel Xeon).", "HSE06 single point, 4 runs (154 atoms): 422 to 694 s each on 16 vCPUs (AMD EPYC)."]}